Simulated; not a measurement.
{"formula": "Bi2ZnTiO6", "space_group": "Cm", "property": "orbital make-up of the electronic states", "method": {"name": "r²SCAN+rVV10, with Löwdin's projections of the states", "program": "our DFT code", "known_error": "In our tests on 61 crystals, our DFT code and VASP agreed within 0.05 eV on a centre and 1 point on a share nine times in ten, but another choice of orbitals often changes a share by 10 to 60% of itself, and typically moves a centre by 0.1 eV, or by 0.3 for an early metal's d and 0.7 for a metal's p."}, "notes": ["Our DFT code projects the states on free atoms' orbitals, made orthogonal by Löwdin's method, and our own script averages over energy, so counts and shares are approximate.", "A shell's centre is the mean energy of the middle 80% of its filled states, over all its element's atoms, and its marks are the means around their 10% and 90% points. Its count includes its share of the bonds, so a formally empty shell has one too.", "What a shell has below the lowest energy that is counted, as in the 2s bands of N, O and F, is left out, so its count can be short.", "In our tests against measurement (in arXiv:1505.05245 and arXiv:2007.11150), r²SCAN put the d states of Zn and Cd 1.6 to 3.2 eV too high.", "Energies are from the valence-band top, and states are counted down to −12 eV, or −17 for Bi 6s and Zn 3d. A shell may have gaps between its marks, so its centre is a mean and needn't be a level. Weight in a distant band can pull a mark far out, and the centre too.", "The shares of the highest filled and the lowest empty state are means over any states that are degenerate with them. Those within 0.3 eV can differ, since a flatter band nearby can outweigh that state.", "The rest of the states lies in shells that aren't named, such as most elements' outer s, or in no orbital, as between the atoms. Most metals' empty p shells aren't projected on, so their neighbours' counts and shares take in part of that weight.", "These states are calculated without spin–orbit coupling, which would split Bi 6p.", "The remaining notes are on the crystal's structure and ground state.", "The gap in r²SCAN+rVV10 is typically 20 to 30% too narrow, by our tests.", "With spin–orbit coupling a gap in r²SCAN+rVV10 is usually too narrow, so it needn't be nearer the real one than the gap without."], "structure": {"cell": {"a": 5.399, "b": 5.348, "c": 9.383, "beta": 90.9}, "sites": [["Bi", "2a", 0, 0, 0], ["Bi", "2a", 0.0687, 0, 0.534], ["Zn", "2a", 0.4973, 0, 0.7973], ["Ti", "2a", 0.4981, 0, 0.3105], ["O", "2a", 0.4569, 0, 0.5896], ["O", "2a", 0.4983, 0, 0.1291], ["O", "4b", 0.229, 0.2408, 0.3674], ["O", "4b", 0.2452, 0.2496, 0.8741]], "relaxed_in": "r²SCAN+rVV10", "starting_structure": "a calculated one from the Materials Project"}, "values": {"filled_shells": {"Bi 6s": {"electrons_per_atom": 1.7, "centre_eV": -9.27, "lower_mark_eV": -10.7, "upper_mark_eV": -2.4}, "Bi 6p": {"electrons_per_atom": 1.4, "centre_eV": -4.39, "lower_mark_eV": -6.2, "upper_mark_eV": -2.0}, "Zn 3d": {"electrons_per_atom": 9.9, "centre_eV": -4.91, "lower_mark_eV": -6.1, "upper_mark_eV": -2.6}, "Ti 3d": {"electrons_per_atom": 2.0, "centre_eV": -4.35, "lower_mark_eV": -6.0, "upper_mark_eV": -2.5}, "O 2p": {"electrons_per_atom": 5.0, "centre_eV": -3.59, "lower_mark_eV": -6.1, "upper_mark_eV": -1.6}}, "shares_within_0.3_eV_of_the_valence_band_top_percent": {"O 2p": 79, "Zn 3d": 19, "Bi 6p": 1, "the rest": 1}, "shares_within_0.3_eV_of_the_conduction_band_bottom_percent": {"Ti 3d": 71, "Bi 6p": 19, "O 2p": 4, "the rest": 5}, "shares_of_the_highest_filled_state_percent": {"O 2p": 81, "Zn 3d": 19, "the rest": 1}, "shares_of_the_lowest_empty_state_percent": {"Bi 6p": 67, "Ti 3d": 8, "O 2p": 6, "Bi 6s": 1, "the rest": 17}}, "ground_state": {"method": "r²SCAN+rVV10", "program": "our DFT code", "energy_above_hull_meV_per_atom": 41, "magnetic_order": "none"}, "notes_on_the_results": {"notes": ["The remaining notes are on the crystal's structure and ground state.", "Only estimates put some other structures of this formula higher, so one may still be lower. They rest partly on a stored DFT result in VASP's r²SCAN+rVV10, shifted by a fit to the scale of our DFT code's r²SCAN+rVV10, and partly on structures that a learned potential relaxed, and DFT didn't."]}, "run_times": {"this_property": ["Our DFT code, r²SCAN+rVV10 single point with density of states (10 atoms, 147 k-points, 1,350-point k-mesh for the density of states): 49 s on 16 vCPUs (AMD EPYC)."]}}